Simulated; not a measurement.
{"formula": "Sr4Cu2O7", "space_group": "P2_1/c", "property": "Seebeck coefficient against doping and temperature", "of": {"carriers": "holes"}, "method": {"name": "Boltzmann equation at a constant relaxation time, on HSE06's bands with spin–orbit coupling, as our own script fitted them to its levels and r²SCAN's", "program": "The DFT code and BoltzTraP2 26.3.1", "known_error": "In our only tests with gaps over 1 eV in r²SCAN, on three oxides and TiCoSb, whose gaps reach 2.2 eV, it fell short of all 14 measured coefficients, typically by a third."}, "notes": ["BoltzTraP2 interpolated the bands from 214 k-points that symmetry leaves distinct, and misses further points near the edges by about 2 meV.", "Each mass is that of one parabolic band with as many holes and the same conductivity or Seebeck coefficient.", "The values without an axis are for grains of all orientations side by side. In so low a symmetry the axes are the conductivity's principal ones, which are found anew at each doping and temperature.", "While one sign of carrier conducts, the coefficient depends on how the relaxation time changes with energy, and not on its length. The second set of values has scattering in proportion to the density of states, which in doped crystals missed measurements by more, nearly always falling short, and sometimes had the wrong sign.", "The highest power factor is sought among the dopings of 10¹⁷ to 10²¹ per cm³ that give the coefficient the carriers' own sign, and leave the Fermi level within 0.5 eV of the gap.", "Doping only moves the Fermi level in the static crystal's bands, which is crude at 10²¹ per cm³. Phonon drag and polarons are left out, and whether the crystal can be so doped or so heated isn't calculated.", "The remaining notes are on the crystal's structure and ground state.", "In our tests on oxides and fluorides of Cu or Ag that is beyond divalent, the gap in r²SCAN was typically 45 to 65% narrower than HSE06's, which may itself be too wide."], "structure": {"cell": {"a": 6.711, "b": 5.449, "c": 10.74, "beta": 113.7}, "sites": [["Sr", "4e", 0.2876, 0.2247, 0.2051], ["Sr", "4e", 0.2876, 0.7339, 0.4397], ["Cu", "4e", 0.0006, 0.2437, 0.3831], ["O", "2a", 0, 0, 0], ["O", "4e", 0.0007, 0.5066, 0.7749], ["O", "4e", 0.3081, 0.7277, 0.1892], ["O", "4e", 0.3092, 0.2361, 0.4646]], "relaxed_in": "r²SCAN", "starting_structure": "a calculated one from the Materials Project"}, "values": {"net_doping_per_cm3": [1e+18, 1e+19, 1e+20, 1e+21], "seebeck_coefficient_microvolt_per_K": {"300 K": [611, 413, 222, 49], "600 K": [702, 504, 307, 124], "900 K": [766, 568, 370, 181]}, "seebeck_coefficient_with_scattering_by_density_of_states_microvolt_per_K": {"300 K": [546, 350, 174, 3], "600 K": [652, 454, 258, 70], "900 K": [712, 514, 316, 120]}, "seebeck_coefficient_by_axis_microvolt_per_K": {"best conducting": {"300 K": [612, 414, 222, 44], "600 K": [696, 498, 300, 113], "900 K": [754, 556, 358, 166]}, "second": {"300 K": [605, 407, 218, 40], "600 K": [699, 500, 304, 122], "900 K": [769, 570, 373, 186]}, "third": {"300 K": [634, 436, 249, 124], "600 K": [770, 572, 377, 202], "900 K": [835, 636, 439, 249]}}, "conductivity_over_relaxation_time_1e18_per_ohm_m_s": {"300 K": [0.018, 0.18, 1.7, 11], "600 K": [0.0096, 0.096, 0.93, 6.6], "900 K": [0.0053, 0.052, 0.51, 4.2]}, "conductivity_over_relaxation_time_by_axis_1e18_per_ohm_m_s": {"best conducting": {"300 K": [0.035, 0.35, 3.4, 23], "600 K": [0.019, 0.19, 1.8, 13], "900 K": [0.01, 0.099, 0.97, 7.7]}, "second": {"300 K": [0.015, 0.15, 1.4, 9.0], "600 K": [0.0078, 0.078, 0.75, 5.2], "900 K": [0.0042, 0.042, 0.41, 3.4]}, "third": {"300 K": [0.0026, 0.026, 0.25, 2.4], "600 K": [0.0021, 0.021, 0.2, 1.8], "900 K": [0.0016, 0.016, 0.16, 1.5]}}, "fermi_level_below_the_valence_band_top_eV": {"300 K": [-0.12, -0.06, 0.01, 0.12], "600 K": [-0.31, -0.19, -0.07, 0.06], "900 K": [-0.55, -0.37, -0.19, 0.0]}, "conductivity_mass_in_electron_masses": {"300 K": [1.6, 1.6, 1.7, 2.5], "600 K": [2.9, 2.9, 3.0, 4.3], "900 K": [5.4, 5.4, 5.5, 6.8]}, "seebeck_mass_in_electron_masses": {"300 K": [2.5, 2.5, 2.5, 1.6], "600 K": [2.5, 2.5, 2.5, 2.4], "900 K": [2.8, 2.8, 2.7, 2.7]}, "highest_power_factor_over_relaxation_time_1e10_W_per_m_K2_s": {"300 K": 9.3, "600 K": 12, "900 K": 14}, "doping_at_that_power_factor_per_cm3": {"300 K": 2e+20, "600 K": 4e+20, "900 K": 9e+20}, "seebeck_coefficient_at_that_power_factor_microvolt_per_K": {"300 K": 168, "600 K": 188, "900 K": 190}, "gap_of_these_bands_eV": 2.18}, "ground_state": {"method": "r²SCAN", "program": "dft", "energy_above_hull_meV_per_atom": 0, "magnetic_order": "none"}, "notes_on_the_results": {"notes": ["The bands are r²SCAN's, corrected by a fit to HSE06's own levels at 48 k-points. Near the edges the fit misses a point that is left out of it by about 16 meV, on average.", "The bands have a gap of 2.18 eV, against a gap of 1.08 eV in r²SCAN with spin–orbit coupling.", "Within 0.3 eV of their top, the valence bands have maxima at Γ (one valley), at the zone-boundary point k = (0.5, 0.5, −0.5) (one valley, 0.18 eV lower), at the zone-boundary point k = (0, 0.5, 0) (one valley, 0.18 eV lower), at a point near k = (0.27, 0, −0.6) (2 valleys, 0.24 eV lower) and further off at other points. Here k is in the reciprocal axes of the conventional cell. Near the valence band's top the fit misses one of HSE06's own levels by 59 meV, so a valley there may be only the fit's, and the holes' masses and coefficients may be well off. Valleys with a barrier of under 15 meV between them count as one."]}, "run_times": {"this_property": ["r²SCAN+SOC single point with band energies, 8 runs (26 atoms, 36 k-points): from 22 s (bands at 6 k-points) to 79 s (bands at 38 k-points) on 16 vCPUs (AMD EPYC), summing to 7.2 min.", "Gaussian-process model of a hybrid's correction to the bands, 4 runs: 1 to 3 s each on 4 vCPUs (Intel Xeon), summing to 9 s.", "HSE06+SOC single point with band energies, 7 runs (26 atoms, 12 k-points, bands at 6 k-points, light settings): 82 s to 2.2 min each on 32 vCPUs, summing to 12 min.", "BoltzTraP2, band interpolation and Boltzmann transport (26 atoms, 22 bands, 214 irreducible k-points): 6 s on 4 vCPUs (Intel Xeon).", "BoltzTraP2, band interpolation and search for valleys (26 atoms, 22 bands, 214 irreducible k-points): 3 s on 4 vCPUs (Intel Xeon).", "Together these used 8.2 vCPU-hours."]}}